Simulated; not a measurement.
{"formula": "Mn3Ge", "space_group": "Pm-3m", "property": "dilute substitutional solute", "of": {"solute": "Sr"}, "method": {"name": "r²SCAN supercell, relaxed in a fixed cell and corrected for its strain", "program": "dft", "known_error": "In pure non-magnetic metals, plain r²SCAN missed 22 measured heats of solution by 0.13 eV on average and up to 0.5, 32 changes of volume by 0.6 Å³ and up to 3.8, with transition metals' the worst, and 18 bindings with a vacancy by 0.07 eV and up to 0.2, and all three heats at saturation were 0.3 to 0.7 eV too high; no compound was checked; no magnet was checked in this functional."}, "notes": ["One atom of Sr took the place of one of Mn or Ge in an antiferromagnetic supercell of 64 atoms that repeats every 10.7 Å, and the atoms were relaxed in the fixed cell. Each of three unlike sites was calculated.", "The remaining notes are on the crystal's structure and ground state.", "A real form can lie above another if it is made at high pressure or temperature. DFT can also misrank two forms, as r²SCAN puts rutile above anatase, and hcp Co above bcc.", "A non-collinear magnetic order, of which none was calculated, may be lower.", "r²SCAN can give a metal moments that are too large, or that the real one lacks, and can choose the wrong order.", "r²SCAN's large moments on Mn made several metals' volumes over 5% too large in our tests."], "caution": "The crystal's structure or ground state is in some doubt; see the notes after the results.", "structure": {"cell": {"a": 3.809}, "sites": [["Mn", "3c", 0, 0.5, 0.5], ["Ge", "1a", 0, 0, 0]], "relaxed_in": "r²SCAN", "starting_structure": "a calculated one from the Materials Project"}, "values": {"replaces": "Mn", "heat_of_solution_from_its_element_eV": 3.09, "chemical_potential_of_the_replaced_atom_for_that_heat_from_its_element_eV": -0.05, "heat_of_solution_at_saturation_eV": 4.65, "change_of_volume_Å3_per_solute_atom": 33.4}, "ground_state": {"method": "r²SCAN", "program": "dft", "energy_above_hull_meV_per_atom": 21, "magnetic_order": "antiferromagnetic"}, "notes_on_the_results": {"notes": ["Its heat of solution on Mn is 3.09 eV, counted from fcc Sr (space group Fm-3m, ferromagnetic in r²SCAN, unlike the real metal; the moments lower that metal by about 8 meV per Sr atom). By these energies the host lies above a mixture of other phases, and so can't grow in equilibrium. The conditions that those would set stand in for its growth, with a chemical potential, counted from the element at 0 K, of −0.05 eV for Mn. The heat would be 3.31 eV on Mn and 4.30 eV on Ge. At saturation the heat on Mn is 4.65 eV, with chemical potentials, counted from the elements at 0 K, of −1.56 eV for Sr and −0.05 eV for Mn, in equilibrium with solid Mn₄Ge from our own calculations, solid Mn₅Ge₂ from the Materials Project and solid SrMn₂Ge₂ from the Materials Project. That heat depends on how stable solid Mn₄Ge really is, for which only a predicted structure was used. The higher the heat at saturation, the less dissolves. The host lies 21 meV per atom above its competing phases of other formulas, and is taken as level with them for the chemical potentials, which is a convention: setting them by the host and some of those phases could move a heat by many times that much.", "With the Sr on Mn, relaxing moves the nearest atoms: 4 Ge by 0.19 Å outwards on average; 8 Mn by 0.12 Å outwards on average. The Sr ends 0.02 Å off the site, and as nearest neighbours has 8 Mn at 2.79 to 2.85 Å and 4 Ge at 2.85 to 2.90 Å. By the cell's stress and the host's bulk modulus, each atom of Sr would swell the crystal by 33.4 Å³, or 242% of a mean atom's volume. For the fixed cell's strain, 0.22 eV has been taken off its energy there. For a large misfit, larger cells changed the heats by up to 0.2 eV in our three tests, and may change them by more. The Sr itself has next to no moment. The cell has a net moment of 1.42 μB.", "On Mn the Sr would change the volume by +31.2 Å³, and has 8 Mn at 2.79 to 2.84 Å and 4 Ge at 2.91 Å. On Ge it would change the volume by +25.0 Å³, and has 12 Mn at 2.81 to 2.84 Å.", "No site between the atoms was calculated. Each cell was relaxed again after the Sr had been pushed 0.3 Å off its place, so that no symmetry could hold it. That gained no more than 0.02 eV. A lower form may still have been missed. Zero-point motion and the entropy of vibrations are left out.", "The remaining notes are on the crystal's structure and ground state.", "Another structure of this formula, one from our own calculations in space group I4/mmm, lies 15 meV per atom below the crystal.", "In its magnetic order, a distortion strains the crystal by up to 1.4% and shifts atoms by up to 0.07 Å, which is averaged out in the structure that is given."]}, "run_times": {"this_property": ["Choice of a supercell: 3 s on 16 vCPUs (AMD EPYC).", "r²SCAN single point, 6 runs (spin-polarised): from 14 s (8 atoms, 1,536 k-points) to 8.2 min (64 atoms, 192 k-points) on 16 vCPUs (AMD EPYC), summing to 22 min.", "r²SCAN relaxation in a fixed cell, 9 runs (64 atoms, 16 k-points, spin-polarised): from 95 s (5 steps) to 3.9 min (6 steps) on 16 vCPUs (AMD EPYC), summing to 24 min.", "Together these used 12 vCPU-hours.", "Its runs, timed or not, include those on the perfect crystal, but not any shared ones behind its elements' energies and its competing phases."]}}